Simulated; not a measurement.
{"material": "MoS₂ on ZrS₂", "family": "stacked monolayers of transition-metal dichalcogenides", "design": {"first": "ZrS2", "second": "MoS2"}, "what": "The band offsets of one monolayer on another. The barrier for an electron is the second sheet's conduction edge less the first's, and for a hole the first's valence edge less the second's. Where a sheet's two faces are of different elements, the one named last faces the other sheet. A polar sheet's free structure may be given either way up. No sheet's stability was tested. Structures are Cartesian, in Å.", "method": "Each free sheet is relaxed in r²SCAN+rVV10 within its structure type, after a rough relaxation in PBEsol. Its band edges against the vacuum are HSE06's, with r²SCAN's shift by spin–orbit coupling. A slightly strained common cell, relaxed in r²SCAN+rVV10, adds the dipole that joining makes. It stands for a twisted or incommensurate stack, on which the spacing and binding depend. The sheets' mixing of states and screening of each other are left out, as are excitons, and an alloy is one ordered cell. All is in VASP, without spin polarisation.", "check_against_measurements": {"summary": "Five measured barriers for electrons, all between dichalcogenides of Mo, W or Pt, were missed by 0.07 eV on average, and the difference between two that share a sheet by 0.13 eV, against 0.29 for predicting no change. Three are differences of excitons' energies that neglect their binding, so are probably too small (Baranowski 2017, Catanzaro 2023, Zhao 2024), one is converted from a valence offset (Li 2021, with Goryca 2019's gaps), and the only one from tunnelling spectra was missed by 0.26 eV (Zhang 2025). No polar sheet, no sheet of Zr, Hf or Pd, and no gap or binding energy was checked.", "properties": {"barrier for electrons": {"bar": "missed, with only five measured junctions and four independent changes, where it asks for six of each (their error in a change was 0.13 eV, against 0.29 for predicting none)", "least_change_taken_as_resolved": "0.3 eV"}}, "failed": {"barrier for holes": "an error in a change of 1.12 eV, against a bar of 0.35 and 1.07 for predicting no change, mostly through three doubtful measurements among nine"}}, "first": {"name": "ZrS2", "formula": "ZrS2", "structure_type": "octahedra, like CdI₂", "edges_against_the_facing_vacuum_eV": {"r2SCAN": {"valence": -6.782, "conduction": -5.244}, "HSE06": {"valence": -7.099, "conduction": -5.074}, "HSE06_with_spin_orbit_shift": {"valence": -7.056, "conduction": -5.076}}, "edges_in_this_cell's_zone": ["Γ", "M"], "gap_eV": 1.981, "least_direct_gap_eV": 2.562, "vacuum_rise_from_far_to_facing_side_eV": -0.0, "before_relaxing": {"symbols": ["S", "Zr", "S"], "cell": [[3.6751, 0.0, 0.0], [-1.83755, 3.18273, 0.0], [0.0, 0.0, 16.900193]], "positions": [[-0.0, 2.12182, 7.0], [0.0, 0.0, 8.450097], [1.83755, 1.06091, 9.900193]]}, "relaxed": {"symbols": ["S", "Zr", "S"], "cell": [[3.678316, 0.0, 0.0], [-1.839158, 3.185515, 0.0], [0.0, 0.0, 16.88292]], "positions": [[-0.0, 2.123677, 7.0], [-0.0, 0.0, 8.44146], [1.839158, 1.061838, 9.88292]]}}, "second": {"name": "MoS2", "formula": "MoS2", "structure_type": "trigonal prisms, like MoS₂", "edges_against_the_facing_vacuum_eV": {"r2SCAN": {"valence": -6.111, "conduction": -4.344}, "HSE06": {"valence": -6.361, "conduction": -4.207}, "HSE06_with_spin_orbit_shift": {"valence": -6.286, "conduction": -4.212}}, "edges_in_this_cell's_zone": ["K", "K"], "gap_eV": 2.074, "least_direct_gap_eV": 2.074, "vacuum_rise_from_far_to_facing_side_eV": 0.0, "before_relaxing": {"symbols": ["S", "Mo", "S"], "cell": [[3.1571, 0.0, 0.0], [-1.57855, 2.734129, 0.0], [0.0, 0.0, 17.153204]], "positions": [[-0.0, 1.822753, 7.0], [0.0, 0.0, 8.576602], [-0.0, 1.822753, 10.153204]]}, "relaxed": {"symbols": ["S", "Mo", "S"], "cell": [[3.174149, 0.0, 0.0], [-1.587075, 2.748894, 0.0], [0.0, 0.0, 17.111484]], "positions": [[-0.0, 1.832596, 7.0], [-0.0, 0.0, 8.555742], [-0.0, 1.832596, 10.111484]]}}, "alignment": "type II, with electrons in ZrS₂ and holes in MoS₂, 1.24 eV apart", "barriers_from_first_into_second_eV": {"electron": 0.838, "hole": -0.745}, "stack": {"principal_strains": [[-0.0018, -0.0018], [0.0018, 0.0018]], "spacing_A": 3.32, "rigid_binding_meV_per_A2": 15.64, "rise_of_second_sheet_by_the_dipole_eV": -0.026, "before_relaxing": {"symbols": ["S", "Zr", "S", "S", "Zr", "S", "S", "Zr", "S", "S", "Mo", "S", "S", "Mo", "S", "S", "Mo", "S", "S", "Mo", "S"], "cell": [[6.359675, 0.0, 0.0], [-3.179837, 5.507639, 0.0], [0.0, 0.0, 23.396404]], "positions": [[2.119892, 3.67176, 7.0], [-0.0, 3.67176, 8.44146], [1.059945, 1.83588, 9.88292], [2.119892, 0.0, 7.0], [0.0, 0.0, 8.44146], [-2.119892, 3.67176, 9.88292], [-1.059945, 1.83588, 7.0], [3.179837, 1.83588, 8.44146], [4.239783, -0.0, 9.88292], [0.31, 2.005879, 16.396404], [-1.279919, 2.92382, 14.840662], [0.31, 2.005879, 13.28492], [3.489837, 2.005879, 16.396404], [1.899919, 2.92382, 14.840662], [3.489837, 2.005879, 13.28492], [-1.279919, 4.759699, 16.396404], [0.31, 0.17, 14.840662], [-1.279919, 4.759699, 13.28492], [1.899918, 4.759699, 16.396404], [3.489837, 0.17, 14.840662], [1.899918, 4.759699, 13.28492]]}, "relaxed": {"symbols": ["S", "Zr", "S", "S", "Zr", "S", "S", "Zr", "S", "S", "Mo", "S", "S", "Mo", "S", "S", "Mo", "S", "S", "Mo", "S"], "cell": [[6.359675, 0.0, 0.0], [-3.179837, 5.507639, 0.0], [0.0, 0.0, 23.316701]], "positions": [[2.120243, 3.672209, 7.000262], [0.000357, 3.672057, 8.444251], [1.062592, 1.835191, 9.886276], [2.12022, -0.000524, 7.0], [0.000582, 0.000123, 8.444816], [4.239591, 3.671495, 9.890569], [-1.059729, 1.836027, 7.000439], [3.179822, 1.835599, 8.44387], [4.238266, 0.001026, 9.889281], [0.309352, 2.00575, 16.316701], [-1.280941, 2.924545, 14.762608], [0.306291, 2.00697, 13.212837], [3.489332, 2.005722, 16.31612], [1.899928, 2.923102, 14.762701], [3.489247, 2.004912, 13.205738], [-1.280321, 4.759729, 16.316205], [0.310285, 0.169907, 14.762646], [-1.278146, 4.761998, 13.207212], [1.899663, 4.759389, 16.316386], [3.490667, 0.170019, 14.762282], [1.901395, 4.757625, 13.209285]]}}, "run_times": ["r²SCAN+rVV10 relaxation of a free sheet in VASP, on 9×9 k-points (3 atoms): 298 s on 16 vCPUs (Intel Xeon).", "r²SCAN and HSE06 bands of a free sheet in VASP, on 12×12 k-points (3 atoms): 104 s on 16 vCPUs (Intel Xeon).", "r²SCAN bands of a free sheet with spin–orbit coupling in VASP, on 24×24 k-points (3 atoms): 201 s on 16 vCPUs (AMD EPYC).", "r²SCAN+rVV10 relaxation of a free sheet in VASP, on 10×10 k-points (3 atoms): 214 s on 16 vCPUs (AMD EPYC).", "r²SCAN and HSE06 bands of a free sheet in VASP, on 18×18 k-points (3 atoms): 207 s on 16 vCPUs (AMD EPYC).", "r²SCAN bands of a free sheet with spin–orbit coupling in VASP, on 36×36 k-points (3 atoms): 238 s on 16 vCPUs (AMD EPYC).", "r²SCAN+rVV10 search for the stack's spacing in VASP, on 4×4 k-points (21 atoms): 1,478 s on 16 vCPUs (AMD EPYC).", "r²SCAN+rVV10 relaxation of the stack in VASP, on 4×4 k-points (21 atoms): 601 s on 16 vCPUs (Intel Xeon).", "r²SCAN+rVV10 energy and dipole of the stack in VASP, on 4×4 k-points (21 atoms): 219 s on 16 vCPUs (Intel Xeon).", "r²SCAN+rVV10 energy and dipole of the stack's lower sheet in VASP, on 4×4 k-points (9 atoms): 207 s on 16 vCPUs (AMD EPYC).", "r²SCAN+rVV10 energy and dipole of the stack's upper sheet in VASP, on 4×4 k-points (12 atoms): 222 s on 16 vCPUs (Intel Xeon)."]}